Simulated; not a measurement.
{"formula": "MgAl2S4", "space_group": "Pnma", "property": "point defect", "of": {"defect": "interstitial H"}, "method": {"name": "HSE06 supercell at one k-point, with the atoms held where r²SCAN left them after a search in PBEsol, and corrected for its size", "program": "VASP 6.6.1, with our DFT code for the band gap and the permittivities, and pydefect 0.10.1 for the correction", "known_error": "Hydrogen's levels were 0.09 eV from measured ones on average in eight semiconductors, though in wide gaps it came out deep where a shallow state is also seen."}, "notes": ["Charges from +1 to −1 were calculated, in a supercell of 112 atoms whose images lie 13.9 Å apart. There, at one mean-value k-point, away from Γ, VASP relaxed eleven defect structures with PBEsol, and then, with r²SCAN, the best at each charge that the defect held. A relaxation stops, often at its first step in the second functional, once it is predicted to gain under 4 meV more in the first or 8 meV in the second, and that gain is counted. One that runs out of steps may have up to 50 meV left. The size correction (after Kumagai and Oba) uses a static permittivity of 9.3 to 10.1 by axis.", "Only its likeliest places were calculated, so a lower one may have been missed. Only the nearest neighbours are listed, so longer bonds may be left out.", "The remaining notes are on the crystal's structure and ground state.", "The gap in r²SCAN is typically 20 to 30% too narrow, by our tests."], "caution": "Some of these results are doubtful; see the notes after them.", "values": {"host_band_gap_eV": 4.06, "stable_charges": [1, -1], "transition_levels": [{"charges": "+1/-1", "above_valence_band_eV": 2.34, "below_conduction_band_eV": 1.72}]}, "structure": {"cell": {"a": 12.549, "b": 7.234, "c": 5.925}, "sites": [["Mg", "4c", 0.2347, 0.25, 0.4979], ["Al", "4a", 0, 0, 0], ["Al", "4c", 0.4149, 0.25, 0.91], ["S", "4c", 0.0739, 0.25, 0.7711], ["S", "4c", 0.4158, 0.25, 0.2868], ["S", "8d", 0.158, 0.5048, 0.2396]], "relaxed_in": "r²SCAN", "starting_structure": "a measured one from the Crystallography Open Database"}, "ground_state": {"method": "r²SCAN", "program": "our DFT code", "energy_above_hull_meV_per_atom": 0, "magnetic_order": "none"}, "notes_on_the_results": {"notes": ["VASP then ran HSE06 on three of the defect's structures and on the perfect cell, with the atoms held. Those are the states that were stable in r²SCAN or might become so, and the hybrid hasn't tested any other charge. The valence-band top is the perfect cell's highest level, moved by r²SCAN's step from its k-point to the true top, and the gap of 4.1 eV is HSE06's by our DFT code.", "As the Fermi level rises through the gap, the defect's charge goes from +1 to −1. (+1/−1) lies 2.34 eV above the valence-band top and 1.72 eV below the conduction-band bottom. It takes more than one electron at once (negative U), and there the charge 0 lies 1.00 eV higher.", "Counting from the valence-band top, the study from r²SCAN's energies, in the same gap, has (+1/−1) at 2.34 eV.", "At a charge of +1, it has 1 S at 1.36 Å. At a charge of −1, it has 2 Al at 1.74 Å.", "HSE06 often makes so wide a gap too narrow, by a few tenths of an eV or, in the widest, by over 2 eV, so levels may lie further from one edge or both than is given, and one just inside the true gap may be missed.", "The remaining notes are on the crystal's structure and ground state.", "Only estimates put some other structures of this formula higher, so one may still be lower. They rest on stored DFT results in ABINIT's r²SCAN, shifted by a fit to the scale of our DFT code's r²SCAN. Only the shift depends on structures that a learned potential relaxed."]}, "run_times": {"this_property": ["Our DFT code, r²SCAN single point (28 atoms, 16 k-points): 13 s on 4 vCPUs (AMD EPYC).", "Our DFT code, HSE06 single point with band energies (28 atoms, 18 k-points, bands at 4 k-points): 3.2 min on 16 vCPUs (AMD EPYC).", "Our DFT code, r²SCAN single point with band energies (28 atoms, 40 k-points, bands at 4 k-points): 18 s on 4 vCPUs (AMD EPYC).", "Our DFT code, r²SCAN DFPT Γ-point phonons, permittivity and Born charges with their ground state (28 atoms, 16 k-points, further k-points of its own for the field's response): 67 s on 16 vCPUs (AMD EPYC).", "pydefect, finite-size charge corrections, 13 runs: 2 to 4 s each on 4 vCPUs, summing to 44 s.", "Its runs, timed or not, include those on the perfect crystal, and the semilocal search for the defect's structures."]}}